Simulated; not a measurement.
{"formula": "AuTe2Se", "space_group": "C2/m", "property": "Mössbauer parameters", "of": {"nucleus": "197Au"}, "method": {"name": "r²SCAN+rVV10", "program": "dft", "known_error": "Those of linear gold(I) were 11 to 38% too small, and those of square-planar gold(III) up to 1.9 mm/s off, most of all where the measured one is near zero."}, "notes": ["Spin–orbit coupling is left out, which can move the gradients at and beside Au and Te. In our tests it moved some heavy elements' by next to nothing, and Bi's in Bi₂Se₃ by over half."], "structure": {"cell": {"a": 7.258, "b": 4.068, "c": 7.113, "beta": 106.12}, "sites": [["Au", "2a", 0, 0, 0], ["Te", "4i", 0.2886, 0, 0.7795], ["Se", "2d", 0, 0.5, 0.5]], "relaxed_in": "r²SCAN+rVV10", "starting_structure": "a calculated one from the Alexandria database"}, "values": {"sites": {"Au": {"isomer_shift_mm_per_s": null, "quadrupole_splitting_mm_per_s": 1.53, "Vzz_1e21_V_per_m2": 13.8, "asymmetry": 0.51, "Vzz_axis": "towards a neighbouring Te"}}}, "ground_state": {"method": "r²SCAN+rVV10", "program": "dft", "energy_above_hull_meV_per_atom": 96, "magnetic_order": "none"}, "notes_on_the_results": {"notes": ["The parameters are for atoms at rest. Velocities are for the γ ray of 77.3 keV. The splitting has the sign of eQVzz, for the ground level's tabulated quadrupole moment Q of +547 mb (Stone, IAEA, INDC(NDS)-0833, 2021).", "At Au the isomer shift comes out as +2.27 mm/s.", "By Löwdin's projections in the DFT code, Au's d orbitals hold 9.57 electrons, and dxy + dx²−y² − (dxz + dyz)/2 − dz² is −0.09, with z along the axis of Vzz. These counts move charge from anions to cations, so they compare only between sites with like neighbours, and to about 0.03 electron. A positive imbalance makes Vzz more positive, but uneven p orbitals, which aren't counted, often outweigh it.", "The isomer shift is against a source in Pt, from the density at the nucleus by a straight line that is fitted to the measured shifts of 12 sites. It misses those by nearly a fifth of their range, so the shift isn't given as a value."]}, "run_times": {"this_property": ["r²SCAN+rVV10 single point with electric field gradients (4 atoms, 10,976 k-points): 2.3 min on 16 vCPUs (Intel Xeon).", "r²SCAN+rVV10 single point with electric field gradients on a coarser k-mesh as a check (4 atoms, 4,000 k-points): 4.2 min on 4 vCPUs (Intel Xeon).", "r²SCAN+rVV10 single point (4 atoms, 2,048 k-points): 38 s on 16 vCPUs (Intel Xeon).", "Together these used 64 vCPU-minutes."]}}